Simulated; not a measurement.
{"formula": "Y2ScZrBi4", "space_group": "P2/m", "property": "optical response and colour of a metal", "method": {"name": "r²SCAN+rVV10", "program": "dft", "known_error": "In our tests on 21 metals, its reflectance near 633 nm missed the measured one by 4 percentage points in the median, but by 19 to 28 in copper, TiN and AuAl₂, and in an earlier test by 38 in VN."}, "notes": ["The spectrum is that of independent particles, without local fields or spin–orbit coupling. The free electrons' damping isn't calculated, but taken as 0.1 eV. The transitions between bands are smeared by 0.1 eV, and their lifetimes, which would smooth peaks and dips, are left out.", "A reflectance is a flat surface's at normal incidence, and the colour is that of its mirror reflection in daylight. They and ε are means over polarisations. The film is free-standing and has that mean ε, and the sunlight is AM1.5G. The sphere is far smaller than the wavelength, and a value for a range is a mean over photon energy.", "The lowest plasmon is taken as the first energy at which ε₁ rises through zero with an ε₂ under 2, or under 5 if that zero is sharp. The strongest peak of energy loss can lie far higher. Over 8 eV ε₁ often grazes zero, so the plasmon can be many eV wide, and another zero could have counted. Its energy hasn't been tested against measurement."], "values": {"unscreened_plasma_energy_of_free_electrons_eV": 3.33, "least_unscreened_plasma_energy_over_polarisations_eV": 3.21, "polarisation_of_plasmon_and_onset": "none, as they are those of the mean ε", "lowest_plasmon_eV": 15.38, "interband_onset_eV": null, "reflectance_percent": {"450 nm": 43, "550 nm": 44, "633 nm": 45, "650 nm": 45}, "permittivity_at_633_nm": {"ε1": 10, "ε2": 17}, "interband_ε2": {"0.5 eV": 8.5, "0.75 eV": 10, "1 eV": 11, "1.25 eV": 11, "1.5 eV": 13, "2 eV": 17, "3 eV": 14, "5 eV": 9.0}, "colour_CIELAB": {"L*": 72, "a*": 1, "b*": 2, "C*": 2}, "sunlight_absorbed_by_an_opaque_piece_percent": 56, "daylight_through_a_10_nm_film_percent": 28, "width_of_hyperbolic_range_eV": 0.0, "absorption_of_a_small_sphere_in_water_um2_per_um3": {"400 to 700 nm": 12, "700 to 1350 nm": 5.2}, "mean_interband_ε2_from_800_to_2500_nm": 11}, "structure": {"cell": {"a": 7.5, "b": 4.317, "c": 7.514, "beta": 109.4}, "sites": [["Y", "1a", 0, 0, 0], ["Y", "1e", 0.5, 0.5, 0], ["Sc", "1f", 0, 0.5, 0.5], ["Zr", "1g", 0.5, 0, 0.5], ["Bi", "2m", 0.2444, 0, 0.7355], ["Bi", "2n", 0.2537, 0.5, 0.2635]], "relaxed_in": "r²SCAN+rVV10", "starting_structure": "a calculated one from the Alexandria database"}, "ground_state": {"method": "r²SCAN+rVV10", "program": "dft", "energy_above_hull_meV_per_atom": 49, "magnetic_order": "none"}, "notes_on_the_results": {"notes": ["The free electrons' plasma energy is 3.33 eV (3.4 along b, 3.4 at 27° from c and 3.2 at 47° from a). The mean ε₁ first rises through zero at 0.73 eV, but with an ε₂ of 13 that is too damped to count as a plasmon. The lowest zero that is sharp, or has little loss, is the plasmon at 15.38 eV.", "Up to 8 eV, the mean ε₂ of the transitions between bands has a local peak of 17 at 2.0 eV. It is already over 1 at 0.3 eV, the lowest energy that is looked at, so no onset is given. A clear window, in which it stays under 1 just above the plasmon, is looked for only where the plasmon lies under 5 eV.", "The absorption of a small sphere of it in water has no strong, clear peak between 0.5 and 5 eV, but rises to 59 μm² per μm³ by 5 eV. The sphere's plasmon needs ε₁ near −3.5 and a small ε₂.", "From 3.84 eV to 4.09 eV, ε₁ is negative for one polarisation and positive for another, and that is the widest of several such stretches. But to count as hyperbolic it has to be larger in size than ε₂ in both, and no such range is 0.05 eV wide. Within that stretch it comes nearest at 4.00 eV, where ε is −0.49 + 12i at 11° from a and 0.83 + 13i at 31° from c."]}, "run_times": {"this_property": ["r²SCAN+rVV10 single point with independent-particle optics (8 atoms, 250 k-points, 137 bands, k·p interpolation between the k-points): 47 s on 16 vCPUs (AMD EPYC)."]}}